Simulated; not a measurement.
{"formula": "CaScSi2", "space_group": "Amm2", "property": "relaxed structure and formation energy", "method": {"name": "r²SCAN", "program": "dft", "known_error": "On alloys and other crystals with few anions or none in our tests, it missed measured formation enthalpies by 0.05 eV per atom and volumes by 1.5% on average. Its competing phases and elements may have used any of our builds. Put on one zero, their energies agreed within 0.13 meV per atom in nine of ten, but about one magnetic run in fifty ended in another state."}, "notes": ["A learned potential took the relaxation's first steps, and DFT finished it. No distortion of lower symmetry was looked for, except any that an order of spins or orbitals brings, so the crystal may be unstable against one.", "The hull is built from a list of measured and predicted phases of these elements, in the same method. Most of those were relaxed by a learned potential and then loosely by DFT, which in a few left the potential's cell as it was.", "In our tests the cohesive energies of 22 transition metals missed by 0.4 eV per atom on average, and a compound carries its elements' errors in proportion.", "The states at the Fermi level are averaged over about 0.1 eV.", "A label such as Si1 counts that element's sites, in the structure's order.", "The formation energy is relative to fcc Ca, hcp Sc (ferromagnetic in r²SCAN, unlike the real metal; the moments lower that metal by about 40 meV per Sc atom) and diamond Si.", "Our list of phases has no other structure of this formula, so none was compared."], "values": {"formation_energy_eV_per_atom": -0.632, "energy_above_hull_meV_per_atom": 107, "cohesive_energy_eV_per_atom": 4.49, "band_gap_eV": 0.0, "states_at_fermi_level_per_eV_per_atom": 0.56, "unenhanced_sommerfeld_coefficient_mJ_per_K2_per_mol_of_atoms": 1.31, "density_g_per_cm3": 2.84, "volume_Å3_per_atom": 20.67, "magnetic_order": "none", "dimensions_of_bonding": 3, "is_polar": true, "nearest_neighbours_Å": {"Si–Si": 2.42, "Sc–Si": 2.88, "Ca–Si": 2.89}, "neighbours": {"Ca": "7 Si (1 at 2.89, 4 at 2.93 and 2 at 3.14 Å) and 6 Sc (2 at 3.45 and 4 at 3.66 Å)", "Sc": "7 Si (4 at 2.88, 2 at 2.97 and 1 at 3.12 Å) and 6 Ca (2 at 3.45 and 4 at 3.66 Å)", "Si1": "2 Si at 2.42 Å (102° apart), 4 Sc at 2.88 Å and 3 Ca (1 at 2.89 and 2 at 3.14 Å)", "Si2": "2 Si at 2.42 Å (102° apart), 4 Ca at 2.93 Å and 3 Sc (2 at 2.97 and 1 at 3.12 Å)"}, "shortest_distances_of_other_pairs_Å": {"Ca–Ca": 3.76, "Sc–Sc": 3.76}, "lowest_mixture_of_other_formulas": [{"formula": "CaSi", "space_group": "Cmcm", "share_of_atoms": 0.5, "formation_energy_eV_per_atom": -0.609, "structure_is_from": "the Materials Project"}, {"formula": "ScSi", "space_group": "Cmcm", "share_of_atoms": 0.5, "formation_energy_eV_per_atom": -0.87, "structure_is_from": "the Materials Project"}], "energy_above_that_mixture_meV_per_atom": 107}, "structure": {"cell": {"a": 3.758, "b": 4.215, "c": 10.439}, "sites": [["Ca", "2a", 0, 0, 0], ["Sc", "2b", 0.5, 0, 0.2772], ["Si", "2a", 0, 0, 0.7228], ["Si", "2b", 0.5, 0, 0.5763]], "relaxed_in": "r²SCAN", "before_relaxation": {"source": "a calculated one from the Open Quantum Materials Database", "space_group": "Amm2", "cell": {"a": 3.757, "b": 4.217, "c": 10.429}, "sites": [["Ca", "2a", 0, 0, 0], ["Sc", "2b", 0.5, 0, 0.2782], ["Si", "2a", 0, 0, 0.7227], ["Si", "2b", 0.5, 0, 0.5746]]}}, "notes_on_the_results": {"notes": ["No lower state came from starting with parallel or opposed spins."]}, "run_times": {"relaxation_and_ground_state": ["The learned potential PET-MAD, first guess at the structure, which DFT may not use (4 atoms): 10 s on 4 vCPUs (AMD EPYC).", "r²SCAN single point, 9 runs: from 5 s (4 atoms, 400 k-points, light settings) to 32 s (8 atoms, 200 k-points, spin-polarised, light settings) on 4 vCPUs, summing to 2.4 min.", "r²SCAN single point (8 atoms, 240 k-points, spin-polarised, light settings): 15 s on 16 vCPUs (Intel Xeon).", "r²SCAN relaxation (4 atoms, 448 k-points, 5 steps): 10 s on 4 vCPUs (AMD EPYC).", "r²SCAN relaxation (4 atoms, 2,688 k-points, 4 steps): 35 s on 16 vCPUs (Intel Xeon).", "r²SCAN single point with band energies (4 atoms, 576 k-points, bands at 415 k-points): 29 s on 4 vCPUs (Intel Xeon).", "Together these used 26 vCPU-minutes."]}}